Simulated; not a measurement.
{"formula": "MnNi12Si3", "space_group": "P4/mmm", "property": "plasma frequency and Fermi velocity", "method": {"name": "r²SCAN", "program": "The DFT code and BoltzTraP2 26.3.1", "known_error": "In our tests on 28 metals, its plasma frequencies missed the measured ones by 13% in the median and were mostly too high, most of all in the magnets Fe and FeSn, at 1.7 and 2.6 times the measured."}, "notes": ["BoltzTraP2 interpolated the bands from 784 irreducible k-points. The sums over the Fermi surface are at 300 K, without spin–orbit coupling. The plasma frequency is Drude's, unscreened. All electrons are taken to have one mean free path λ, which isn't calculated. Correlations that make electrons heavier are left out.", "These are the figures of the magnetic order that is given, and can change much with that order.", "The remaining notes are on the crystal's structure and ground state.", "r²SCAN can give a metal moments that are too large, or that the real one lacks, and can choose the wrong order."], "values": {"plasma_frequency_eV": 2.62, "rms_fermi_velocity_1e5_m_per_s": 2.13, "resistivity_times_mean_free_path_1e-16_ohm_m2": 18.7, "lowest_plasma_frequency_eV": 2.25, "highest_plasma_frequency_eV": 2.79, "resistivity_times_mean_free_path_along_best_axis_1e-16_ohm_m2": 17.1, "resistivity_times_mean_free_path_along_worst_axis_1e-16_ohm_m2": 23.2, "spin_polarisation_of_current_percent": 45}, "structure": {"cell": {"a": 3.491, "c": 13.928}, "sites": [["Mn", "1a", 0, 0, 0], ["Ni", "1c", 0.5, 0.5, 0], ["Ni", "1d", 0.5, 0.5, 0.5], ["Ni", "2h", 0.5, 0.5, 0.2542], ["Ni", "4i", 0, 0.5, 0.1303], ["Ni", "4i", 0, 0.5, 0.3763], ["Si", "1b", 0, 0, 0.5], ["Si", "2g", 0, 0, 0.251]], "relaxed_in": "r²SCAN", "starting_structure": "a calculated one from the Alexandria database"}, "ground_state": {"method": "r²SCAN", "program": "dft", "energy_above_hull_meV_per_atom": 14, "magnetic_order": "ferromagnetic"}, "notes_on_the_results": {"notes": ["The plasma frequency is 2.79 eV in the ab plane and 2.25 along c, with a root mean square of 2.62.", "The resistivity times λ is 17.1 × 10⁻¹⁶ Ω m² in the ab plane and 23.2 along c, with a harmonic mean of 18.7.", "The mean plasma frequency is 2.23 eV for the majority spin and 1.37 eV for the minority spin, which add in squares. In these sums the two spins have 0.15 and 0.47 states per eV and atom, with root-mean-square velocities of 3.71 and 1.28 × 10⁵ m/s. With one relaxation time, the current's spin polarisation is 45%, in favour of the majority spin."]}, "run_times": {"this_property": ["r²SCAN single point with band energies, 13 runs (16 atoms, 1,568 k-points, spin-polarised): from 35 s (bands at 158 k-points) to 1.9 min (bands at 160 k-points) on 16 vCPUs, summing to 12 min.", "BoltzTraP2, band interpolation and Boltzmann transport, 4 runs (16 atoms): from 6 s (25 bands, 63 irreducible k-points) to 15 s (27 bands, 784 irreducible k-points) on 4 vCPUs (AMD EPYC), summing to 38 s.", "Together these used 3.3 vCPU-hours."]}}